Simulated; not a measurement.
{"subject": "Segregation of Sn to the coincidence interface of Cu(001) with TiN(001)", "series": ["Guests at the coincidence interface of Cu(001) with TiN(001), in which the guest changes", "Sn at the interfaces of Cu (fcc), in which the other material or the faces that meet changes"], "method": "Plane-wave PAW r²SCAN, at a cutoff of 510 eV, with no spin–orbit coupling, zero-point energy or entropy. The periodic cell has 177 sites and one guest for every 0.83 nm² of the interface, 9.1 Å from its images. Its size is fixed, and its second interface, whose atoms are held, is 15.0 Å away across the Cu. The learned potential PET-MAD proposed forms at the interface from 29 starts. r²SCAN relaxed 6 of those forms, mostly the likeliest to be lowest. The perfect crystal, in a cell of 108 sites, was searched likewise. The starts had the guest both on sites and in holes, and an atom that it replaces goes to the perfect crystal. A guest beside a vacancy wasn't tried, and a large one may lie lower there. Nor was it tried on the sites of the TiN or inside that, where it may lie lower. Relaxations ran to 0.015 eV/Å, looser than the program's default, on 5 k-points with a Gaussian smearing of 0.25 eV. Each energy is a single point on 30 k-points, at a smearing of 0.15 eV, with a search for lower electronic states, extrapolated to no smearing. In those the program solves a few k-points and interpolates to the rest, which isn't its default, and the search's trials take a coarser mesh. The other cells' meshes are about as dense. The other methods are such single points on r²SCAN's lowest structures, scaled to their own volume of Cu: PBEsol (480 eV, lengths × 0.9964) and RPBE (480 eV, lengths × 1.0269). Neighbours are an element's atoms up to 1.25 times as far as its nearest. A segregation energy is a form's energy less that of the guest's lowest form in the perfect crystal, so a negative one means that the interface binds it. Whether the guest would dissolve or precipitate isn't tested.", "known_errors": "In our tests on 6 cases at interfaces, twice the area moved the lowest segregation energy by 0.04 eV on average (8% of the mean size, and at most 0.11 eV), and the change in the work of separation by 0.07 eV on average (8% of the mean size, and at most 0.18 eV). Harder searches on other potentials found a form over 0.05 eV lower, in the bulk or at the interface, in none of 20 random cases, and on the faces in 4 of 20. None of those tests had a compound wire or SiO2. ", "lab_check": "Too few measurements could be compared to pass or fail our segregation energies at interfaces. Against the only one, a loosely measured enthalpy at Al's interface with Al₂O₃, r²SCAN bound the guest too weakly, by 57% of the measured size.", "clean_interface": {"method": "r²SCAN", "surface_cells_of_wire_and_partner": [13, 9], "angle_between_their_shortest_lattice_vectors_deg": 33.7, "wire_strain_percent": 0, "partner_principal_strains_percent": [1.5, 1.5], "wire_thickness_A": 15.0, "partner_thickness_A": 8.6, "wire_atoms_in_a_full_layer": 13, "wire_atoms_added_at_the_interface": 1, "wires_outer_layers": [{"atoms": 14, "spacing_from_the_partners_first_layer_A": 2.32}], "pairs_across_the_interface": {"Cu-N": {"shortest_A": 1.99, "within_2.44_A": {"pairs_per_nm2": 7.2, "mean_A": 2.01}}, "Cu-Ti": {"shortest_A": 2.67, "within_3.5_A": {"pairs_per_nm2": 45.7, "mean_A": 2.96}}}, "work_of_separation_J_m2": 1.44, "parted_face": "The faces keep the interface's own arrangement or number of atoms, so they aren't both perfect.", "work_of_adhesion_against_a_perfect_face_J_m2": 1.32, "work_of_parting_one_layer_within_the_wire_J_m2": 2.85, "found_by": "learned potentials' searches over translations and the number of the wire's atoms, with the lowest forms relaxed in r²SCAN. The orientation and termination were chosen, and the interface was kept sharp."}, "in_the_perfect_crystal": [{"form": "in place of Cu", "r²SCAN": {"site_without_the_guest": {"neighbours": "12 Cu at a mean 2.53 Å", "Voronoi_volume_A3": 11.4}, "guest_to_neighbours_A": {"Cu": [2.62, 2.62, 2.62, 2.62, 2.62, 2.62, 2.62, 2.62, 2.62, 2.62, 2.62, 2.62]}, "guest_Voronoi_volume_A3": 12.7, "largest_move_of_the_host_A": 0.09, "guest_Bader_charge_e": 0.35}}], "at_the_interface": [{"form": "in place of Cu, 2.6 Å from the plane (the roomiest site)", "such_places_per_nm2": 2.41, "r²SCAN": {"site_without_the_guest": {"neighbours": "13 Cu at a mean 2.70 Å", "Voronoi_volume_A3": 13.3}, "guest_to_neighbours_A": {"Cu": [2.58, 2.6, 2.65, 2.69, 2.71, 2.72, 2.76, 2.8, 2.8, 2.83, 2.84, 3.08, 3.12, 3.19]}, "guest_Voronoi_volume_A3": 14.7, "largest_move_of_the_host_A": 0.17, "guest_Bader_charge_e": 0.34, "segregation_energy_eV": -0.8}}, {"form": "in place of Cu, 2.5 Å from the plane", "such_places_per_nm2": 2.41, "r²SCAN": {"site_without_the_guest": {"neighbours": "11 Cu at a mean 2.50 Å", "Voronoi_volume_A3": 11.5}, "guest_off_that_site_A": 0.89, "guest_to_neighbours_A": {"Cu": [2.53, 2.58, 2.62, 2.64, 2.72, 2.75, 2.76, 2.81, 2.85, 2.88, 2.88, 3.15]}, "guest_Voronoi_volume_A3": 14.8, "largest_move_of_the_host_A": 1.37, "guest_Bader_charge_e": 0.33, "segregation_energy_eV": -0.55}}, {"form": "in place of Cu, 2.6 Å from the plane", "such_places_per_nm2": 2.41, "r²SCAN": {"site_without_the_guest": {"neighbours": "12 Cu at a mean 2.56 Å", "Voronoi_volume_A3": 12.0}, "guest_off_that_site_A": 0.65, "guest_to_neighbours_A": {"Cu": [2.59, 2.62, 2.64, 2.67, 2.67, 2.7, 2.77, 2.78, 2.81, 2.87, 2.91, 3.07, 3.16]}, "guest_Voronoi_volume_A3": 14.7, "largest_move_of_the_host_A": 1.11, "guest_Bader_charge_e": 0.35, "segregation_energy_eV": -0.54}}, {"form": "in place of Cu, 1.4 Å from the plane", "such_places_per_nm2": 2.41, "r²SCAN": {"site_without_the_guest": {"neighbours": "9 Cu at a mean 2.54 Å, 1 Ti at a mean 2.67 Å and 4 N at a mean 3.41 Å", "Voronoi_volume_A3": 12.7}, "guest_to_neighbours_A": {"Cu": [2.48, 2.51, 2.56, 2.63, 2.67, 2.68, 2.75, 2.77, 2.78], "Ti": [2.79], "N": [3.1, 3.36, 3.62, 3.84]}, "guest_Voronoi_volume_A3": 14.5, "largest_move_of_the_host_A": 0.27, "guest_Bader_charge_e": 0.09, "segregation_energy_eV": -0.43}}, {"form": "in place of Cu, 3.0 Å from the plane", "such_places_per_nm2": 2.41, "r²SCAN": {"site_without_the_guest": {"neighbours": "12 Cu at a mean 2.55 Å", "Voronoi_volume_A3": 11.7}, "guest_off_that_site_A": 0.34, "guest_to_neighbours_A": {"Cu": [2.5, 2.57, 2.6, 2.65, 2.7, 2.72, 2.74, 2.78, 2.8, 2.82, 2.9, 2.99]}, "guest_Voronoi_volume_A3": 14.3, "largest_move_of_the_host_A": 0.7, "guest_Bader_charge_e": 0.31, "segregation_energy_eV": -0.34}}, {"form": "in place of Cu, 3.1 Å from the plane (the tightest site)", "such_places_per_nm2": 2.41, "r²SCAN": {"site_without_the_guest": {"neighbours": "11 Cu at a mean 2.51 Å", "Voronoi_volume_A3": 11.5}, "guest_to_neighbours_A": {"Cu": [2.46, 2.62, 2.63, 2.63, 2.64, 2.64, 2.68, 2.68, 2.69, 2.71, 2.83]}, "guest_Voronoi_volume_A3": 13.7, "largest_move_of_the_host_A": 0.36, "guest_Bader_charge_e": 0.34, "segregation_energy_eV": -0.33}}], "lowest_form": {"segregation_energy_eV": {"r²SCAN": -0.8, "PBEsol": -0.81, "RPBE": -0.72}, "agreement": "The methods agree on the sign. In r²SCAN, PBEsol and RPBE the interface binds the guest. They span 0.09 eV, or 11% of the largest."}, "cohesion": {"method": "The cell is parted between its two materials by 13 Å of vacuum, with a dipole correction, and relaxed. The change in the work of separation is the guest's energy on the faces less that in its lowest form at the interface (Rice and Wang's measure), so a positive one strengthens it and a negative one embrittles it. This is ideal brittle parting, with no plasticity, and it matters only as far as the guest gathers there. r²SCAN relaxed 5 of the potential's forms on the faces. The two materials stay joined at the cell's second interface.", "lab_check": "This sort missed its lab check, of the sign of a guest's effect on adhesion. With the guest in the lowest form that counted on either face, r²SCAN (in some cases r²SCAN+rVV10) had the right sign in 12 of 13 cases where it lowers a measured adhesion, and in 6 of 11 where it raises one (3 of 11 before we found values on oxides' faces unsound, and stopped counting them). With the guest kept on the wire's face those were 9 of 13 and 9 of 11. Most of the measurements are loose, and a bare face can be far more reactive than a real one.", "with_the_guest_on_the_face_of_the_wire": {"form": "in place of Cu, 0.3 Å beyond the outermost plane of the face of Cu", "r²SCAN": {"site_without_the_guest": {"neighbours": "4 Cu at a mean 2.39 Å"}, "guest_to_neighbours_A": {"Cu": [2.59, 2.6, 2.6, 2.6]}, "largest_move_of_the_host_A": 0.04, "guest_Bader_charge_e": 0.27, "change_in_work_function_eV": 0.2, "segregation_energy_eV": -1.66}, "change_in_work_of_separation_eV_per_guest": {"r²SCAN": -0.86, "PBEsol": -0.77, "RPBE": -0.56}, "at_this_coverage": {"r²SCAN": {"J_m2": -0.17, "percent_of_the_clean_work": -11.5}}, "agreement": "The methods agree on the sign. In r²SCAN, PBEsol and RPBE it lowers the work of separation of the interface. They span 0.30 eV, or 35% of the largest."}, "with_the_guest_on_the_face_of_the_other_material": {"form": "added, 2.1 Å beyond the outermost plane of the face of TiN", "r²SCAN": {"guest_to_neighbours_A": {"N": [2.16]}, "largest_move_of_the_host_A": 0.1, "guest_Bader_charge_e": -0.17, "change_in_work_function_eV": 0.84, "segregation_energy_eV": 0.0}, "change_in_work_of_separation_eV_per_guest": {"r²SCAN": 0.8, "PBEsol": 1.05, "RPBE": 0.87}, "at_this_coverage": {"r²SCAN": {"J_m2": 0.15, "percent_of_the_clean_work": 10.7}}, "agreement": "The methods agree on the sign. In r²SCAN, PBEsol and RPBE it raises the work of this parting, which isn't the easiest. They span 0.25 eV, or 24% of the largest."}}, "structure": {"about": "The lowest form at the interface, relaxed in r²SCAN, in Å, from the guest outwards. The interface is normal to z.", "cell": [[-7.585, 5.057, 0.0], [-5.057, -7.585, 0.0], [3.792, -2.528, 23.66]], "atoms": "Sn 0.00 0.00 0.00; Cu -0.02 -2.51 -0.59; Cu -1.42 1.70 1.35; Cu 2.56 0.34 -0.58; Cu 1.20 2.12 1.13; Cu -2.65 0.28 -0.50; Cu 0.39 -1.99 1.82; Cu 2.09 -0.11 1.81; Cu 1.23 -1.05 -2.28; Cu -2.03 -0.83 1.74; Cu -1.30 -1.04 -2.29; Cu -0.07 2.72 -0.81; Cu 1.23 1.47 -2.41; Cu -1.38 1.46 -2.39; Cu 2.41 -2.10 -0.07; Cu -2.63 -2.23 -0.45; Ti -0.07 -0.10 3.74; Cu 2.50 2.86 -0.70; Cu -2.66 2.78 -0.51; Cu -1.33 -3.61 1.16; Cu -0.06 0.22 -4.15; Cu -0.85 3.98 0.99; N -0.49 1.92 3.71; Cu 3.73 1.56 1.16; N 2.04 0.24 3.76; N -2.15 -0.61 3.74; Cu -3.93 1.41 1.37; N 0.37 -2.29 3.76; Cu 1.21 -4.12 1.11; Cu 1.20 -3.53 -2.45; Cu 3.71 -1.02 -2.31; Cu -1.32 -3.54 -2.42; Cu -4.34 -0.93 0.99; Cu -3.79 -0.98 -2.40; Cu 3.74 1.47 -2.43; Ti 1.69 2.36 3.72; Cu -0.05 -2.26 -4.17; Cu -3.84 1.58 -2.39; Ti -2.59 1.51 3.74; Cu 2.46 0.22 -4.17; Cu 4.40 -1.23 1.70; Cu -1.39 4.02 -2.41; Cu 1.23 4.06 -2.43; Ti 2.49 -1.94 3.75; Cu -2.57 0.24 -4.18; Ti -1.72 -2.74 3.77; Cu -0.07 2.75 -4.14; Cu -0.08 -4.95 -0.69; Cu 1.41 4.49 1.76; Cu 5.05 0.18 -0.45; Cu -5.13 0.36 -0.80; Cu 2.47 -2.26 -4.16; Cu -0.06 5.32 -0.79; Cu -2.57 -2.27 -4.17; Ti -0.89 3.99 3.68; Cu 2.47 2.76 -4.18; Ti 4.14 0.69 3.76; Cu -2.61 2.77 -4.19; Ti -4.28 -0.98 3.69; N -0.06 -0.18 5.77; Ti 0.74 -4.40 3.71; N 1.22 4.45 3.74; N 3.74 2.77 3.76; N 4.57 -1.43 3.73; Ti -0.47 1.94 5.82; N 2.91 -3.96 3.70; Cu 1.20 -1.02 -5.96; Ti 2.05 0.24 5.81; Cu -1.32 -1.02 -5.96; Ti -2.17 -0.61 5.81; Cu 1.19 1.50 -5.94; Ti 0.37 -2.28 5.81; Cu -1.32 1.51 -5.95; Cu -0.06 -4.81 -4.20; Cu 6.05 1.08 1.76; N 1.63 2.35 5.79; N -2.58 1.51 5.77; N 2.47 -1.87 5.78; Cu -5.10 0.25 -4.17; N -1.74 -2.71 5.80; Cu -0.06 5.30 -4.18; Cu -6.40 -1.04 -2.45; Cu 1.21 -3.54 -5.95; Cu -1.32 -3.54 -5.95; N -0.90 4.03 5.75; Cu -3.85 -1.02 -5.95; N 4.16 0.66 5.80; Cu 3.73 1.50 -5.95; Cu -2.61 5.28 -4.19; N -4.27 -1.02 5.75; Cu -3.85 1.50 -5.95; Cu 1.21 4.03 -5.93; Cu -1.32 4.02 -5.94; N 0.79 -4.40 5.79; N 6.26 1.09 3.73; Ti 1.20 4.46 5.81; Ti 3.74 2.77 5.86; Ti 4.58 -1.43 5.81; Ti 2.88 -3.98 5.82; Cu -0.06 0.24 -7.74; Ti -0.06 -0.17 7.90; Cu -0.05 -2.29 -7.74; Cu 2.46 0.25 -7.75; Cu -2.58 0.25 -7.74; Cu -3.86 4.03 -5.96; N -0.48 1.93 7.93; N 2.05 0.24 7.93; Cu -0.05 2.78 -7.72; N -2.17 -0.60 7.92; N 0.36 -2.28 7.93; Ti 1.64 2.35 7.93; Ti -2.59 1.51 7.89; Cu -2.59 -2.28 -7.72; Ti 2.48 -1.87 7.89; Ti -1.74 -2.71 7.92; Cu 2.47 2.76 -7.73; Ti 6.27 1.08 5.80; Cu -2.60 2.77 -7.74; Cu -6.38 -1.02 -5.94; Ti -0.89 4.03 7.90; Ti 4.16 0.67 7.92; Ti -4.28 -1.01 7.90; Ti 0.78 -4.40 7.93; Cu -0.06 -4.80 -7.73; N 1.21 4.46 7.93; N 3.74 2.77 7.97; N 4.58 -1.44 7.92; Cu -5.13 0.24 -7.72; N 2.89 -3.97 7.93; Cu -0.06 5.30 -7.73; Cu 1.21 -1.02 -9.52; Cu -5.11 2.78 -7.74; Cu -1.34 -1.05 -9.54; Cu -2.58 5.29 -7.72; Cu -1.29 1.53 -9.50; Cu 1.18 1.52 -9.54; N -0.06 -0.17 9.97; Ti -0.48 1.89 9.97; N 6.26 1.08 7.93; Ti 2.05 0.20 9.97; Cu -1.35 -3.52 -9.50; Ti 0.37 -2.24 9.97; Ti -2.21 -0.59 9.97; Cu -3.85 -1.00 -9.50; Cu 3.76 1.48 -9.50; Cu -3.89 1.48 -9.50; Cu -1.32 4.01 -9.50; Cu 1.23 4.04 -9.50; N 2.47 -1.87 9.97; N 1.61 2.37 10.05; N -1.72 -2.68 10.05; N 4.14 0.64 10.05; Ti 1.17 4.47 9.96; N 0.81 -4.41 10.05; Ti 3.73 2.77 10.00; Cu -3.83 4.06 -9.54; Ti 4.62 -1.45 9.97; Ti 2.90 -3.93 9.97; Cu -0.08 0.25 -11.25; Cu -2.60 0.28 -11.17; Cu -0.06 -2.31 -11.25; Cu -6.41 -1.02 -9.50; Cu 2.48 0.27 -11.25; Cu -6.36 1.49 -9.54; N 5.00 -3.55 9.93; Cu 2.51 2.79 -11.17; Cu -2.57 2.74 -11.17; Ti 6.30 1.08 9.96; Cu 0.03 2.86 -11.51; Cu -2.67 -2.20 -11.51; N 6.68 -1.02 9.97; N 3.32 -6.08 9.97; Cu -0.06 5.30 -11.07; Cu -5.21 0.16 -11.51; Cu -5.09 2.77 -11.25; Cu -2.50 5.21 -11.51; Cu -7.68 0.23 -11.17"}, "run_times": ["relaxations with the learned potential PET-MAD, which propose the guest's sites, 3 runs (108 to 177 atoms): 125 to 231 s each on 16 vCPUs (AMD EPYC, Intel Xeon).", "r²SCAN relaxation, 4 runs (108 to 109 atoms): 95 to 622 s each on 8 vCPUs (AMD EPYC, Intel Xeon).", "r²SCAN single point, with a search for lower electronic states, in the DFT code, 2 runs (108 to 177 atoms): 36 to 73 s each on one H200.", "r²SCAN single point, with a search for lower electronic states, in the DFT code, 2 runs (108 to 177 atoms): 709 to 1,613 s each on 16 vCPUs (AMD EPYC).", "PBEsol stresses of the perfect crystal, for its lattice, in the DFT code (1 atoms): 4 s on 16 vCPUs (AMD EPYC).", "PBEsol single point, with a search for lower electronic states, in the DFT code (108 atoms): 389 s on 16 vCPUs (AMD EPYC).", "PBEsol single point, with a search for lower electronic states, in the DFT code, 3 runs (108 to 177 atoms): 22 to 48 s each on one H200.", "RPBE stresses of the perfect crystal, for its lattice, in the DFT code (1 atoms): 5 s on 16 vCPUs (AMD EPYC).", "RPBE single point, with a search for lower electronic states, in the DFT code (108 atoms): 456 s on 16 vCPUs (AMD EPYC).", "RPBE single point, with a search for lower electronic states, in the DFT code, 5 runs (108 to 178 atoms): 30 to 48 s each on one H100.", "r²SCAN relaxation, 15 runs (177 to 178 atoms): 279 to 3,516 s each on 16 vCPUs (AMD EPYC, AMD EPYC 9755, Intel Xeon).", "r²SCAN relaxation, 2 runs (177 atoms): 15 to 20 s each on one H100.", "r²SCAN single point, with a search for lower electronic states, in the DFT code, 9 runs (177 to 178 atoms): 67 to 112 s each on one H100.", "PBEsol single point, with a search for lower electronic states, in the DFT code, 4 runs (177 to 178 atoms): 43 to 47 s each on one H100.", "RPBE single point, with a search for lower electronic states, in the DFT code, 2 runs (177 atoms): 39 to 46 s each on one H200.", "r²SCAN relaxation (177 atoms): 19 s on one H200."]}